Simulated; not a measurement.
{"formula": "GeVSe3", "space_group": "P2_1/m", "property": "plasma frequency and Fermi velocity", "method": {"name": "r²SCAN+rVV10", "program": "The DFT code and BoltzTraP2 26.3.1", "known_error": "In our tests on 28 metals, its plasma frequencies missed the measured ones by 13% in the median and were mostly too high, most of all in the magnets Fe and FeSn, at 1.7 and 2.6 times the measured."}, "notes": ["BoltzTraP2 interpolated the bands from 1846 irreducible k-points. The sums over the Fermi surface are at 300 K, without spin–orbit coupling. The plasma frequency is Drude's, unscreened. All electrons are taken to have one mean free path λ, which isn't calculated. Correlations that make electrons heavier are left out.", "These are the figures of the magnetic order that is given, and can change much with that order.", "The remaining notes are on the crystal's structure and ground state.", "r²SCAN+rVV10 can give a metal moments that are too large, or that the real one lacks, and can choose the wrong order."], "caution": "Some of these results are doubtful; see the notes after them.", "values": {"plasma_frequency_eV": 0.63, "rms_fermi_velocity_1e5_m_per_s": 2.02, "resistivity_times_mean_free_path_1e-16_ohm_m2": 289, "lowest_plasma_frequency_eV": 0.2, "highest_plasma_frequency_eV": 0.88, "resistivity_times_mean_free_path_along_best_axis_1e-16_ohm_m2": 170, "resistivity_times_mean_free_path_along_worst_axis_1e-16_ohm_m2": null}, "structure": {"cell": {"a": 6.62, "b": 3.568, "c": 9.182, "beta": 89.9}, "sites": [["Ge", "2e", 0.0672, 0.25, 0.2938], ["V", "2e", 0.4291, 0.25, 0.6631], ["Se", "2e", 0.1178, 0.25, 0.8346], ["Se", "2e", 0.4106, 0.25, 0.181], ["Se", "2e", 0.7456, 0.25, 0.4938]], "relaxed_in": "r²SCAN+rVV10", "starting_structure": "a calculated one from the Alexandria database"}, "ground_state": {"method": "r²SCAN+rVV10", "program": "dft", "energy_above_hull_meV_per_atom": 47, "magnetic_order": "antiferromagnetic"}, "notes_on_the_results": {"notes": ["The plasma frequency is 0.88 eV along b, 0.60 along a and 0.20 along c, with a root mean square of 0.63. On their own k-mesh, these sums have 0.080 states per eV and atom at the Fermi level.", "The resistivity times λ is 170 × 10⁻¹⁶ Ω m² along b, 255 along a and 1700 along c, with a harmonic mean of 289. A product of over 999 isn't given as a value, since it is only rough, and the k-mesh's noise can make it far too low.", "In this method it has few carriers, whose number rests on a slight overlap of the bands, so these figures are only rough.", "The remaining notes are on the crystal's structure and ground state.", "The ground state's bands, in r²SCAN+rVV10, touch or overlap only slightly, and that functional can close a real gap."]}, "run_times": {"this_property": ["r²SCAN+rVV10 single point with band energies, 8 runs (10 atoms, 400 k-points, spin-polarised): from 55 s (bands at 252 k-points) to 2.4 min (bands at 320 k-points) on 16 vCPUs (Intel Xeon), summing to 14 min.", "BoltzTraP2, band interpolation and Boltzmann transport, 4 runs (10 atoms, 8 bands): from 3 s (104 irreducible k-points) to 15 s (1,846 irreducible k-points) on 4 vCPUs (AMD EPYC), summing to 24 s.", "Together these used 3.8 vCPU-hours."]}}